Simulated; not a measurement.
{"formula": "NaF", "space_group": "Fm-3m", "property": "the band gap as a Kohn–Sham gap plus an explicit derivative discontinuity", "method": {"name": "the GLLB-SC potential, starting from the crystal as relaxed in r²SCAN", "program": "GPAW 26.7.0", "run_in": "GLLB-SC", "in_general": "Kuisma and colleagues' potential (2010) models exact exchange, and jumps when an electron is added. It runs self-consistently on the ground state's structure, in any antiferromagnetic order, without spin–orbit coupling. Against measured gaps (Tran and Blaha's list, 2017), at measured cells, ours err by 0.35 eV without bias for 29 common s–p semiconductors. They average 0.8 eV too high for 19 wide-gap insulators, and 0.9 too low for four copper(I) compounds. GPAW gives the levels and the discontinuity, and our own scripts find the band edges. Any check in JDFTx uses pseudopotentials from an atomic solver of our own, since it can't read GPAW's files."}, "values": {"band_gap_in_GLLB-SC_in_eV": 12.42, "excess_of_the_least_direct_gap_over_the_band_gap_in_GLLB-SC_in_eV": 0}, "structure": {"cell": {"a": 4.594}, "sites": [["Na", "4a", 0, 0, 0], ["F", "4b", 0.5, 0.5, 0.5]], "relaxed_in": "r²SCAN", "starting_structure": "a measured one from the Crystallography Open Database"}, "notes_on_the_results": {"notes": ["Band gap in GLLB-SC, by GPAW, on the structure that r²SCAN gave: 12.42 eV, direct, at Γ.", "The Kohn–Sham levels lie 8.81 eV apart, and the derivative discontinuity raises the empty ones by 3.61 eV.", "Band gap in r²SCAN itself, by our DFT code in the ground state: 7.28 eV, direct, at Γ."]}, "run_times": {"this_calculation": ["GPAW, GLLB-SC ground state and band-edge search (2 atoms, 7×7×7 k-mesh): 12 s on 16 vCPUs (AMD EPYC)."]}}